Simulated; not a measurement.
{"formula": "Al2O3", "space_group": "R-3c", "property": "the gap in a hybrid made for molecules, with unscreened exchange at long range", "method": {"name": "a long-range corrected hybrid, starting from the crystal as relaxed in r²SCAN", "program": "dft", "settings": {"hybrid": "LC-wPBE"}, "run_in": "LC-ωPBE", "as_run": ["The DFT code calculated the crystal as relaxed in r²SCAN, with no atom moved, in LC-ωPBE, which has no exact exchange at short range and 100% at long range, on PBE."], "in_general": "CAM-B3LYP (Yanai et al., 2004) and LC-ωPBE (Vydrov and Scuseria, 2006) lack a crystal's screening. Spin–orbit coupling and zero-point motion are left out. Allowing for those, in our tests CAM-B3LYP's gaps were 1 to 3 eV too wide in semiconductors and main-group oxides, and LC-ωPBE's 4 to 5, reaching 5 and 7 with partly filled d shells. CAM-B3LYP was within about 1 eV in alkali halides and alkaline-earth fluorides. The DFT code gives the levels and the moments. Our own scripts find the band edges, taking levels between the k-mesh's points from a like hybrid of shorter range."}, "notes": ["The DFT code calculated the crystal as relaxed in r²SCAN, with no atom moved, in LC-ωPBE, which has no exact exchange at short range and 100% at long range, on PBE."], "structure": {"cell": {"a": 4.759, "c": 12.995}, "sites": [["Al", "12c", 0, 0, 0.1481], ["O", "18e", 0.3064, 0, 0.25]], "relaxed_in": "r²SCAN", "starting_structure": "a measured one from the Crystallography Open Database"}, "values": {"band_gap_by_LC-ωPBE_in_eV": 13.92}, "notes_on_the_results": {"notes": ["Band gap (LC-ωPBE): 13.92 eV, direct, at Γ. r²SCAN's own gap is 7.14 eV, and direct."]}, "run_times": {"this_calculation": ["LC-ωPBE single point (10 atoms, 4×4×4 k-mesh): 5 s on 16 vCPUs (Intel Xeon).", "The DFT code, double-range-separated hybrid single point with band energies (10 atoms, 4×4×4 k-mesh, bands at 1 k-point): 7 s on 16 vCPUs (Intel Xeon).", "Together these used 3.2 vCPU-minutes."]}}